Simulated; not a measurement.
{"formula": "Mg3VCl8", "space_group": "R-3m", "property": "magnetic ground state among collinear orders", "method": {"name": "r²SCAN+U+rVV10 (U = 1 eV on V)", "program": "dft", "known_error": "On oxides and halides with a U in our tests, it told rightly whether a magnet has a net moment or is an antiferromagnet in 158 of 184, missed measured ordered moments by 0.3 μB on average, and gave an order to 10 of 11 that really have none. Its competing phases and elements may have used any of our builds. Put on one zero, their energies agreed within 0.13 meV per atom in nine of ten, but about one magnetic run in fifty ended in another state."}, "notes": ["The moments are spins alone, and a site's is that within a sphere whose radius is about 0.4 of its atom's shortest bond.", "In our tests on five chlorides and bromides, the gap in r²SCAN with a U was up to 1.5 eV too narrow."], "caution": "Some of these results are doubtful; see the notes after them.", "values": {"magnetic_order": "antiferromagnetic", "kind_of_order_is_decided_in_this_method": true, "net_moment_μB_per_formula_unit": 0.0, "site_moments_μB": {"V": [2.49, -2.49]}, "list_of_orders": [{"order": "the ground state's order (spins opposed in 2/3 of the V–V pairs at 7.17 Å)", "energy_meV_per_magnetic_atom": -1.0}, {"order": "spins opposed in 1/3 of the V–V pairs at 7.17 Å", "energy_meV_per_magnetic_atom": -1.0}, {"order": "spins opposed in all of the V–V pairs at 7.17 Å", "energy_meV_per_magnetic_atom": -0.3}, {"order": "parallel spins", "energy_meV_per_magnetic_atom": 0}]}, "structure": {"cell": {"a": 7.239, "c": 17.478}, "sites": [["Mg", "9d", 0.5, 0, 0.5], ["V", "3b", 0, 0, 0.5], ["Cl", "6c", 0, 0, 0.245], ["Cl", "18h", 0.1666, 0.8334, 0.5783]], "relaxed_in": "r²SCAN+U+rVV10 (U = 1 eV on V)", "starting_structure": "a calculated one from the Alexandria database"}, "ground_state": {"method": "r²SCAN+U+rVV10", "program": "dft", "energy_above_hull_meV_per_atom": 0}, "notes_on_the_results": {"notes": ["By their coarse meshes of k-points, the list's energies can be several meV off.", "The crystal's relaxation began in space group C2/m with 12 atoms in the primitive cell, and ended within 0.03 Å of the higher symmetry of space group R-3m.", "Spins are opposed in 2/3 of the V–V pairs at 7.17 Å and in 2/3 at 7.24 Å. The spins form alternating (1 −1 2) layers, 5.1 Å apart. With its spins parallel, the net moment is 3.00 μB per formula unit, which counts the spin outside the spheres too. The spins lie 7.2 Å or more apart and hardly couple, so they would be paramagnetic at all but the lowest temperatures.", "This is the lowest state found from nine collinear starts. The list's distances and energies, per V, are from rougher runs with fewer k-points, on the structure relaxed from parallel spins. With the two compared states relaxed and with the full k-points, this state lies 1.0 meV per V below parallel spins. The list leaves out the state without moments, which lies at +2996."]}}